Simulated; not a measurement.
{"formula": "Pb2TeO5", "space_group": "C2/c", "property": "infrared spectrum", "method": {"name": "r²SCAN, from the harmonic vibrations at Γ and the Born charges", "program": "dft", "known_error": "In our tests of r²SCAN on 200 measured infrared and Raman lines of 41 crystals, half of the frequencies were within 1.6% and nine in ten within 7%, soft ones worst, but no intensity was compared with a measurement."}, "notes": ["By symmetry, the optical modes are 10Ag + 11Bg, seen in Raman spectra alone; and 12Au + 12Bu, seen in infrared spectra alone.", "Only a few kinds of bond are examined in naming a mode's motion, so it may also stretch others.", "The lines are at their harmonic, transverse frequencies. Stability away from Γ wasn't calculated. Intensities are areas, averaged over directions and for a mole of the formula as it's written. A relative one has the largest as 100, and is null where symmetry forbids the line. Brackets give the direction of the field that is absorbed. Only the main shares of the kinetic energy are given.", "The values leave out spin–orbit coupling.", "The remaining notes are on the crystal's structure and ground state.", "The gap in r²SCAN is typically 20 to 30% too narrow, by our tests.", "With spin–orbit coupling a gap in r²SCAN is usually too narrow, so it needn't be nearer the real one than the gap without."], "structure": {"cell": {"a": 13.125, "b": 5.761, "c": 7.564, "beta": 123.87}, "sites": [["Pb", "8f", 0.1587, 0.4907, 0.0026], ["Te", "4a", 0, 0, 0], ["O", "4e", 0, 0.1247, 0.25], ["O", "8f", 0.0553, 0.2978, 0.6282], ["O", "8f", 0.165, 0.1102, 0.1304]], "relaxed_in": "r²SCAN", "starting_structure": "a measured one from the Crystallography Open Database"}, "values": {"infrared_active_lines": 24, "strongest_line_cm-1": 234, "its_intensity_km_per_mol": 1219, "total_intensity_km_per_mol": 7237, "highest_polar_longitudinal_frequency_cm-1": 706, "lines": [{"frequency_cm-1": 42, "symmetry": "Bg", "relative_intensity": null, "raman_active": true, "kinetic_energy": "Pb 93%"}, {"frequency_cm-1": 51, "symmetry": "Bu (⊥ b)", "relative_intensity": 0, "raman_active": false, "kinetic_energy": "Pb 83%"}, {"frequency_cm-1": 63, "symmetry": "Au (∥ b)", "relative_intensity": 0, "raman_active": false, "kinetic_energy": "Pb 98%"}, {"frequency_cm-1": 67, "symmetry": "Ag", "relative_intensity": null, "raman_active": true, "kinetic_energy": "Pb 97%"}, {"frequency_cm-1": 68, "symmetry": "Bg", "relative_intensity": null, "raman_active": true, "kinetic_energy": "Pb 82%, O 18%"}, {"frequency_cm-1": 73, "symmetry": "Ag", "relative_intensity": null, "raman_active": true, "kinetic_energy": "Pb 98%"}, {"frequency_cm-1": 74, "symmetry": "Bu (⊥ b)", "relative_intensity": 20, "raman_active": false, "kinetic_energy": "Te 42%, Pb 37%, O 21%"}, {"frequency_cm-1": 94, "symmetry": "Ag", "relative_intensity": null, "raman_active": true, "kinetic_energy": "Pb 99%"}, {"frequency_cm-1": 97, "symmetry": "Au (∥ b)", "relative_intensity": 0, "raman_active": false, "kinetic_energy": "Pb 87%"}, {"frequency_cm-1": 100, "symmetry": "Bg", "relative_intensity": null, "raman_active": true, "kinetic_energy": "Pb 73%, O 27%"}, {"frequency_cm-1": 101, "symmetry": "Bu (⊥ b)", "relative_intensity": 18, "raman_active": false, "kinetic_energy": "Te 45%, Pb 31%, O 24%"}, {"frequency_cm-1": 129, "symmetry": "Bg", "relative_intensity": null, "raman_active": true, "kinetic_energy": "O 68%, Pb 32%"}, {"frequency_cm-1": 131, "symmetry": "Au (∥ b)", "relative_intensity": 38, "raman_active": false, "kinetic_energy": "O 38%, Te 31%, Pb 31%"}, {"frequency_cm-1": 143, "symmetry": "Au (∥ b)", "relative_intensity": 0, "raman_active": false, "kinetic_energy": "O 46%, Te 44%"}, {"frequency_cm-1": 180, "symmetry": "Bu (⊥ b)", "relative_intensity": 2, "raman_active": false, "kinetic_energy": "Te 51%, O 38%"}, {"frequency_cm-1": 183, "symmetry": "Bg", "relative_intensity": null, "raman_active": true, "kinetic_energy": "O 83%, Pb 17%"}, {"frequency_cm-1": 196, "symmetry": "Ag", "relative_intensity": null, "raman_active": true, "kinetic_energy": "O 96%"}, {"frequency_cm-1": 200, "symmetry": "Au (∥ b)", "relative_intensity": 4, "raman_active": false, "kinetic_energy": "Te 56%, O 41%"}, {"frequency_cm-1": 234, "symmetry": "Bu (⊥ b)", "relative_intensity": 100, "raman_active": false, "kinetic_energy": "O 74%, Te 25%"}, {"frequency_cm-1": 242, "symmetry": "Ag", "relative_intensity": null, "raman_active": true, "kinetic_energy": "O 100%"}, {"frequency_cm-1": 251, "symmetry": "Bu (⊥ b)", "relative_intensity": 2, "raman_active": false, "kinetic_energy": "O 92%"}, {"frequency_cm-1": 284, "symmetry": "Au (∥ b)", "relative_intensity": 4, "raman_active": false, "kinetic_energy": "O 66%, Te 32%"}, {"frequency_cm-1": 305, "symmetry": "Bu (⊥ b)", "relative_intensity": 38, "raman_active": false, "kinetic_energy": "O 97%"}, {"frequency_cm-1": 321, "symmetry": "Bg", "relative_intensity": null, "raman_active": true, "kinetic_energy": "O 99%"}, {"frequency_cm-1": 325, "symmetry": "Ag", "relative_intensity": null, "raman_active": true, "kinetic_energy": "O 99%"}, {"frequency_cm-1": 333, "symmetry": "Au (∥ b)", "relative_intensity": 16, "raman_active": false, "kinetic_energy": "O 85%"}, {"frequency_cm-1": 356, "symmetry": "Bu (⊥ b)", "relative_intensity": 55, "raman_active": false, "kinetic_energy": "O 67%, Te 33%"}, {"frequency_cm-1": 376, "symmetry": "Au (∥ b)", "relative_intensity": 11, "raman_active": false, "kinetic_energy": "O 80%, Te 19%"}, {"frequency_cm-1": 377, "symmetry": "Bg", "relative_intensity": null, "raman_active": true, "kinetic_energy": "O 99%"}, {"frequency_cm-1": 392, "symmetry": "Bu (⊥ b)", "relative_intensity": 37, "raman_active": false, "kinetic_energy": "O 80%, Te 19%"}, {"frequency_cm-1": 406, "symmetry": "Au (∥ b)", "relative_intensity": 71, "raman_active": false, "kinetic_energy": "O 67%, Te 33%"}, {"frequency_cm-1": 417, "symmetry": "Ag", "relative_intensity": null, "raman_active": true, "kinetic_energy": "O 100%"}, {"frequency_cm-1": 442, "symmetry": "Ag", "relative_intensity": null, "raman_active": true, "kinetic_energy": "O 100%"}, {"frequency_cm-1": 445, "symmetry": "Bg", "relative_intensity": null, "raman_active": true, "kinetic_energy": "O 100%"}, {"frequency_cm-1": 453, "symmetry": "Au (∥ b)", "relative_intensity": 4, "raman_active": false, "kinetic_energy": "O 85%"}, {"frequency_cm-1": 536, "symmetry": "Bg", "relative_intensity": null, "raman_active": true, "kinetic_energy": "O 100%", "motion": "stretches Te–O"}, {"frequency_cm-1": 542, "symmetry": "Ag", "relative_intensity": null, "raman_active": true, "kinetic_energy": "O 100%", "motion": "stretches Te–O"}, {"frequency_cm-1": 551, "symmetry": "Bg", "relative_intensity": null, "raman_active": true, "kinetic_energy": "O 100%", "motion": "stretches Te–O"}, {"frequency_cm-1": 558, "symmetry": "Bu (⊥ b)", "relative_intensity": 32, "raman_active": false, "kinetic_energy": "O 98%", "motion": "stretches Te–O"}, {"frequency_cm-1": 591, "symmetry": "Au (∥ b)", "relative_intensity": 5, "raman_active": false, "kinetic_energy": "O 86%", "motion": "stretches Te–O"}, {"frequency_cm-1": 594, "symmetry": "Bu (⊥ b)", "relative_intensity": 79, "raman_active": false, "kinetic_energy": "O 87%", "motion": "stretches Te–O"}, {"frequency_cm-1": 640, "symmetry": "Au (∥ b)", "relative_intensity": 57, "raman_active": false, "kinetic_energy": "O 89%", "motion": "stretches Te–O"}, {"frequency_cm-1": 651, "symmetry": "Bu (⊥ b)", "relative_intensity": 0, "raman_active": false, "kinetic_energy": "O 89%", "motion": "stretches Te–O"}, {"frequency_cm-1": 686, "symmetry": "Ag", "relative_intensity": null, "raman_active": true, "kinetic_energy": "O 100%", "motion": "stretches Te–O"}, {"frequency_cm-1": 691, "symmetry": "Bg", "relative_intensity": null, "raman_active": true, "kinetic_energy": "O 100%", "motion": "stretches Te–O"}]}, "ground_state": {"method": "r²SCAN", "program": "dft", "energy_above_hull_meV_per_atom": 0, "magnetic_order": "none"}, "notes_on_the_results": {"notes": ["The Born charges, as means over directions and each element's atoms, are 3.39 for Pb, 5.69 for Te and −2.49 for O. A line's dipole needn't follow from the mean Born charges, since their principal values run from −3.98 to −1.52 for O."]}, "run_times": {"this_property": ["r²SCAN DFPT Γ-point phonons, permittivity and Born charges with their ground state (16 atoms, 72 k-points, further k-points of its own for the field's response): 2.5 min on 4 vCPUs (Intel Xeon 6975P-C)."]}}